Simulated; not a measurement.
{"formula": "La2CuAu3Al4", "space_group": "P-4m2", "property": "optical response and colour of a metal", "method": {"name": "r²SCAN", "program": "dft", "known_error": "In our tests on 21 metals, its reflectance near 633 nm missed the measured one by 4 percentage points in the median, but by 19 to 28 in copper, TiN and AuAl₂, and in an earlier test by 38 in VN."}, "notes": ["The spectrum is that of independent particles, without local fields or spin–orbit coupling. The free electrons' damping isn't calculated, but taken as 0.1 eV. The transitions between bands are smeared by 0.1 eV, and their lifetimes, which would smooth peaks and dips, are left out.", "A reflectance is a flat surface's at normal incidence, and the colour is that of its mirror reflection in daylight. They and ε are means over polarisations. The film is free-standing and has that mean ε, and the sunlight is AM1.5G. The sphere is far smaller than the wavelength, and a value for a range is a mean over photon energy. The dip is the lowest clear local minimum from 390 to 750 nm, and its place is only rough.", "r²SCAN puts the filled d bands of Au too high, so any transitions from them begin too low, in a true metal by some tenths of an eV. r²SCAN misplaces the f levels of La, so the transitions from or to them are unreliable.", "The lowest plasmon is taken as the first energy at which ε₁ rises through zero with an ε₂ under 2, or under 5 if that zero is sharp. The strongest peak of energy loss can lie far higher. Over 8 eV ε₁ often grazes zero, so the plasmon can be many eV wide, and another zero could have counted. Its energy hasn't been tested against measurement."], "values": {"unscreened_plasma_energy_of_free_electrons_eV": 4.67, "least_unscreened_plasma_energy_over_polarisations_eV": 3.48, "polarisation_of_plasmon_and_onset": "across c", "lowest_plasmon_eV": 12.79, "interband_onset_eV": null, "reflectance_percent": {"450 nm": 51, "550 nm": 48, "633 nm": 52, "650 nm": 54}, "permittivity_at_633_nm": {"ε1": -3.3, "ε2": 12}, "dip_in_reflectance": {"wavelength_nm": 580, "reflectance_percent": 47}, "interband_ε2": {"0.5 eV": 61, "0.75 eV": 36, "1 eV": 32, "1.25 eV": 23, "1.5 eV": 17, "2 eV": 11, "3 eV": 7.4, "5 eV": 8.9}, "plasmonic_quality_−ε1/ε2_at_633_nm": 0.28, "colour_CIELAB": {"L*": 75, "a*": 0, "b*": -2, "C*": 2}, "sunlight_absorbed_by_an_opaque_piece_percent": 39, "daylight_through_a_10_nm_film_percent": 32, "width_of_hyperbolic_range_eV": 0.0, "absorption_of_a_small_sphere_in_water_um2_per_um3": {"400 to 700 nm": 23, "700 to 1350 nm": 6.2}, "mean_interband_ε2_from_800_to_2500_nm": 31}, "structure": {"cell": {"a": 4.408, "c": 10.468}, "sites": [["La", "2g", 0, 0.5, 0.2453], ["Cu", "1a", 0, 0, 0], ["Au", "1b", 0.5, 0.5, 0], ["Au", "2g", 0, 0.5, 0.632], ["Al", "1c", 0.5, 0.5, 0.5], ["Al", "1d", 0, 0, 0.5], ["Al", "2g", 0, 0.5, 0.8768]], "relaxed_in": "r²SCAN", "starting_structure": "a calculated one from the Alexandria database"}, "ground_state": {"method": "r²SCAN", "program": "dft", "energy_above_hull_meV_per_atom": 3, "magnetic_order": "none"}, "notes_on_the_results": {"notes": ["The free electrons' plasma energy is 4.67 eV (5.2 across c and 3.5 along c). The plasmon is given for light polarised across c, where the crystal conducts best. That polarisation's ε₁ first rises through zero at 3.22 eV, but with an ε₂ of 6.7 that is too damped to count as a plasmon. The lowest zero that is sharp, or has little loss, is the plasmon at 12.79 eV.", "Up to 8 eV, the mean ε₂ of the transitions between bands has a local peak of 10 at 4.6 eV. For light polarised across c, the ε₂ of the transitions between bands is already over 1 at 0.3 eV, the lowest energy that is looked at, so no onset is given. A clear window, in which it stays under 1 just above the plasmon, is looked for only where the plasmon lies under 5 eV.", "At 633 nm, depending on the polarisation, it reflects 53% across c and 49% along c, a contrast of 4 points.", "Between 0.5 and 5 eV, a small sphere of it in water absorbs with its most prominent peak at 3.03 eV, where its cross-section for each volume is 41 μm² per μm³ and ε is −2.2 + 7.0i for the polarisation that absorbs most. By 5 eV that cross-section has risen further, to 58. The sphere's plasmon needs ε₁ near −3.5 and a small ε₂.", "From 3.00 eV to 3.22 eV, ε₁ is negative for one polarisation and positive for another, and that is the widest of several such stretches. But to count as hyperbolic it has to be larger in size than ε₂ in both, and no such range is 0.05 eV wide. Within that stretch it comes nearest at 3.13 eV, where ε is −0.94 + 6.8i across c and 1.2 + 8.2i along c."]}, "run_times": {"this_property": ["r²SCAN single point with independent-particle optics (10 atoms, 294 k-points, 147-point k-mesh for the optics, 141 bands, k·p interpolation between the k-points): 1.9 min on 4 vCPUs (AMD EPYC)."]}}